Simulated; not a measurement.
{"formula": "Ba6N3H2Cl", "space_group": "P-3m1", "property": "spin–orbit splittings at the band edges", "method": {"name": "r²SCAN with spin–orbit coupling", "program": "dft", "known_error": "In our tests on 11 semiconductors with no atom heavier than tellurium, r²SCAN's split-off energies were typically 5% under the measured ones (in Carrier and Wei, arXiv:cond-mat/0403409), while its gaps are usually too narrow, and its spin splittings have had only one test against measurement (Sakano et al., arXiv:1205.3005)."}, "notes": ["The bands, and so the gap, were made self-consistent with spin–orbit coupling, with no atom moved.", "The crystal has an inversion, which with time reversal keeps every level twofold, so no band's spins are split.", "The remaining notes are on the crystal's structure and ground state.", "The gap in r²SCAN+rVV10 is typically 20 to 30% too narrow, by our tests."], "structure": {"cell": {"a": 4.016, "c": 21.277}, "sites": [["Ba", "2c", 0, 0, 0.2496], ["Ba", "2d", "1/3", "2/3", 0.0701], ["Ba", "2d", "1/3", "2/3", 0.6103], ["N", "1a", 0, 0, 0], ["N", "2d", "1/3", "2/3", 0.3202], ["H", "2d", "1/3", "2/3", 0.8401], ["Cl", "1b", 0, 0, 0.5]], "relaxed_in": "r²SCAN+rVV10", "starting_structure": "a calculated one, made by putting other elements into a structure from the Materials Project or the Crystallography Open Database and relaxing it with the learned potential PET-OMat"}, "values": {"r²SCAN_gap_without_the_coupling_eV": 1.28, "r²SCAN_gap_with_the_coupling_eV": 1.27, "valence_top_at": "M", "conduction_bottom_at": "M", "valence_spin_splitting_meV": 0, "valence_spin_splitting_coefficient_α_eV_Å": 0, "conduction_spin_splitting_meV": 0, "conduction_spin_splitting_coefficient_α_eV_Å": 0}, "ground_state": {"method": "r²SCAN+rVV10", "program": "dft", "energy_above_hull_meV_per_atom": 14, "magnetic_order": "none"}, "notes_on_the_results": {"notes": ["Without the coupling, neither edge is a threefold level that lies clear of the other bands, so no split-off energy is given."]}, "run_times": {"this_property": ["r²SCAN single point, 2 runs (12 atoms): 6 s (36 k-points) and 16 s (162 k-points) on 4 vCPUs (Intel Xeon).", "r²SCAN single point with band energies, 2 runs (12 atoms, 36 k-points): 7 s (bands at 7 k-points) and 21 s (bands at 34 k-points) on 4 vCPUs (Intel Xeon).", "r²SCAN+SOC single point with band energies (12 atoms, 36 k-points, with a search for the band edges over many further k-points): 18 s on 16 vCPUs (AMD EPYC).", "Together these used 8.1 vCPU-minutes."]}}